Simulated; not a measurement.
{"material": "amorphous SiO₂/largely crystalline HfO₂ with an oxide layer of 50% Gd and 50% Ho", "family": "dipole layers between amorphous silica and largely crystalline hafnia", "design": {"dopant": "Ho", "codopant": "Gd", "share": 50}, "added_cations_1e14_per_cm2": {"Gd": 3.63, "Ho": 3.63}, "method": "Learned potentials made this structure. NEP89 quenched the two films, and PET-MAD relaxed them, and then, with every mass set to 25 u, melted the middle of the stack at 5000 K, held it at 3200 K for 4.5 ps, cooled it to 1400 K in 9 ps and then to 100 K, and relaxed it. r²SCAN in VASP at 420 eV (PAW, Γ point, dipole correction) then relaxed it for up to 12 steps, towards 0.12 eV/Å. Atoms tagged 0 stayed where the potentials put them, and those tagged 2 moved as one body. A threshold shift is the vacuum step of a blank, which is the same stack with a layer of HfO₂, less this stack's. The learned potential is poor for open 4f shells, so it melted Y in place of Gd, and only the DFT relaxation tells the two apart. There Gd is trivalent, with its 4f electrons held in the core, so their levels are left out of the gap. The learned potential is poor for open 4f shells, so it melted Y in place of Ho, and only the DFT relaxation tells the two apart. There Ho is trivalent, with its 4f electrons held in the core, so their levels are left out of the gap. Our DFT code has no PAW file of Eu, Gd or Yb with 4f in the core, so VASP calculated these cells. The undoped ones are our DFT code's.", "check_against_measurements": "This method missed its check: for six elements, differences between mean shifts were 0.32 V off, where 0.25 was allowed and predicting no change gives 0.44. That supports a large change's direction, and not its size. The other quantities are unchecked. Measured with Gd alone, in other stacks: about −0.35 V from a cap of unknown dose, though +0.11 V without the gate's silicon overlayer (Caraveo-Frescas et al., Applied Physics Letters, 2012). No measured shift was compared for Ho.", "limits": "There is no silicon channel, gate metal or fixed charge, and the layer was put at the interface by hand. The potentials have no explicit long-range electrostatics. PET-MAD's energies favour large dipoles more than r²SCAN's do, so it probably exaggerates differences between layers. The slab's free faces can set its gap. The melt's height is fixed by an assumed volume for each oxide, which the added thickness mostly repeats.", "note": "This is one small glass. Its step scatters from glass to glass by 0.6 to 1.2 V, depending on the layer, so only the mean of many is a prediction. A state's shares are of its weight inside VASP's PAW spheres, and another division would give other shares.", "caution": "Some of these results are doubtful; see the notes after them.", "zero_of_the_shifts": "The blank only adds HfO₂ to HfO₂, which should shift nothing, yet its vacuum step lies 0.26 ± 0.05 V from that of the stack with no layer, for an unknown cause. So the zero of these shifts is unsure by about that much, and those from the blank were mostly more negative than the measured ones.", "threshold_shift_of_all_cells_V": {"mean": -0.358, "standard_error": 0.07, "cells": 127, "mean_from_the_stack_with_no_layer": -0.099}, "r2SCAN": {"vacuum_step_hafnia_less_silica_eV": -1.327, "slab_gap_eV": 3.706, "highest_filled_state_shares": {"O": 0.84, "Si": 0.0, "Hf": 0.0, "Ho": 0.09, "Gd": 0.07}, "lowest_empty_state_shares": {"O": 0.14, "Si": 0.0, "Hf": 0.86, "Ho": 0.0, "Gd": 0.0}, "threshold_shift_V": -1.058, "largest_force_left_eV_per_angstrom": 0.47, "dopants": {"Gd": {"effective_coordination_number": 4.61, "oxygen_bond_angstrom": 2.236, "share_of_its_oxygens_on_Si": 0.61, "share_of_its_oxygens_on_Hf": 0.39}, "Ho": {"effective_coordination_number": 5.06, "oxygen_bond_angstrom": 2.232, "share_of_its_oxygens_on_Si": 0.42, "share_of_its_oxygens_on_Hf": 0.47}}, "Si_O_Si_bridges": 40, "oxygens_on_one_Si": 16, "O_O_bonds": 0}, "structure_from_the_learned_potentials": {"cell_angstrom": [10.5, 10.5, 29.0], "elements": "O Si Si Si O O O Si O O O Si Si O Si O Si Si Si O Si O O Si O O O Si Si O O O O O Si O O Si O O Si O O O O Si O O Si O O O O Si O Si O O O Si Si O O Si O O O O O O O O Hf O O Hf O O O O Hf O O Hf Hf O Hf O O O Hf O Hf O O O O O Hf O Hf O O O Hf O O Hf O O Hf Hf O O Hf O O O O Hf Hf O O O O Hf O Hf O O Hf O O O Hf O O O Hf O Hf O O Hf Ho O O O Ho O Gd O O O O O O Gd O Ho O Ho Gd Gd", "tags": "11100011111001000110111001011001110001011000001100101011000001110010000121212211121221122211111221212111221211112122221122111122221211222222112111111111111111111111", "positions_angstrom": [[1.979, 4.134, 11.079], [6.268, 4.211, 10.105], [6.464, 7.193, 9.005], [1.159, 3.825, 5.811], [6.919, 7.622, 5.826], [6.469, 1.469, 6.048], [10.212, 4.37, 9.816], [0.568, 4.875, 11.124], [1.431, 9.85, 13.22], [7.52, 0.93, 11.062], [5.125, 0.134, 10.453], [8.874, 3.632, 6.136], [10.361, 4.846, 8.311], [5.854, 7.956, 15.032], [3.841, 4.795, 5.614], [1.033, 4.197, 7.397], [7.846, 0.888, 6.725], [8.077, 1.533, 9.673], [4.302, 9.34, 9.917], [4.77, 3.497, 5.215], [6.656, 7.182, 16.211], [9.687, 1.243, 9.643], [5.475, 8.121, 9.88], [8.081, 8.376, 6.71], [1.217, 0.791, 8.047], [7.177, 3.948, 15.004], [1.856, 8.238, 7.228], [6.217, 0.151, 11.667], [0.336, 0.125, 9.246], [8.982, 2.022, 6.429], [10.392, 9.069, 8.68], [1.796, 3.701, 13.782], [7.503, 6.198, 12.941], [6.0, 4.071, 11.7], [2.26, 1.358, 6.945], [3.602, 4.779, 7.214], [3.718, 9.927, 8.438], [1.472, 0.593, 12.196], [2.317, 4.683, 5.022], [7.437, 3.086, 9.693], [0.319, 3.165, 13.375], [7.567, 8.204, 8.27], [1.594, 2.268, 5.796], [10.159, 4.002, 5.184], [4.715, 6.122, 5.293], [6.066, 3.047, 6.098], [6.816, 5.766, 9.795], [3.25, 8.757, 10.961], [0.318, 7.854, 7.704], [0.245, 6.421, 8.477], [1.155, 0.089, 10.669], [8.157, 9.908, 6.169], [2.949, 1.338, 12.369], [4.162, 3.597, 8.156], [10.067, 4.132, 12.286], [6.484, 8.244, 18.921], [7.372, 3.883, 5.574], [3.384, 2.216, 7.757], [7.768, 0.681, 8.311], [3.17, 9.232, 7.062], [5.41, 7.195, 6.303], [5.563, 1.036, 12.877], [4.622, 4.006, 9.68], [4.116, 1.32, 13.542], [5.585, 6.609, 7.818], [2.811, 0.039, 6.168], [6.593, 9.246, 12.259], [9.612, 7.793, 6.583], [8.996, 4.578, 7.459], [4.389, 8.449, 6.371], [5.712, 3.369, 7.67], [7.096, 9.248, 20.01], [4.302, 0.018, 23.549], [5.774, 1.519, 16.653], [5.774, 0.019, 22.164], [5.771, 1.718, 18.649], [3.01, 8.776, 23.922], [8.294, 7.018, 21.97], [9.594, 0.392, 18.059], [9.842, 8.956, 20.303], [0.73, 5.221, 18.568], [8.298, 3.518, 21.971], [9.798, 5.149, 20.144], [4.302, 3.519, 23.552], [6.886, 5.272, 22.456], [2.406, 8.752, 20.27], [5.986, 5.284, 18.848], [5.769, 7.02, 22.162], [0.203, 1.768, 23.972], [0.203, 8.77, 23.975], [1.666, 3.629, 15.836], [7.386, 3.888, 18.087], [8.613, 3.524, 19.79], [7.261, 1.711, 20.027], [2.448, 6.472, 18.121], [3.049, 0.02, 21.964], [5.45, 8.768, 23.977], [2.067, 3.496, 18.115], [9.554, 3.518, 23.552], [4.37, 1.814, 20.095], [1.636, 5.273, 22.45], [1.886, 1.777, 20.189], [9.982, 3.575, 18.06], [1.209, 1.715, 16.22], [1.639, 1.771, 22.449], [0.518, 7.022, 22.159], [3.318, 8.602, 16.478], [6.889, 1.769, 22.457], [0.776, 5.317, 16.405], [9.83, 1.884, 20.108], [8.858, 0.112, 19.873], [9.233, 7.13, 19.975], [5.774, 3.52, 22.165], [7.107, 4.91, 20.424], [1.638, 8.771, 22.448], [0.523, 0.021, 22.159], [0.201, 5.27, 23.975], [5.448, 5.27, 23.978], [1.579, 7.705, 14.777], [3.266, 3.5, 19.801], [9.552, 7.02, 23.552], [8.3, 0.013, 21.972], [1.909, 5.253, 20.305], [3.712, 0.27, 14.722], [3.339, 4.835, 15.76], [3.13, 0.09, 19.725], [3.047, 3.521, 21.968], [9.557, 0.017, 23.551], [8.26, 5.272, 23.926], [8.263, 1.771, 23.927], [0.638, 1.664, 18.316], [3.007, 5.275, 23.921], [5.718, 5.989, 16.885], [8.119, 6.62, 16.044], [6.888, 8.77, 22.455], [3.042, 7.029, 21.966], [0.522, 3.522, 22.16], [3.01, 1.772, 23.921], [4.299, 7.021, 23.55], [5.451, 1.769, 23.978], [3.237, 6.947, 19.88], [4.282, 2.825, 14.12], [8.26, 8.769, 23.928], [2.595, 6.713, 16.12], [8.792, 4.6, 16.304], [0.678, 6.414, 11.504], [10.297, 6.932, 18.366], [0.361, 1.677, 12.742], [1.791, 9.926, 15.529], [4.401, 5.213, 20.099], [3.66, 4.228, 12.344], [4.837, 3.544, 18.283], [4.849, 10.368, 18.552], [3.806, 6.327, 12.824], [10.006, 3.412, 14.758], [5.067, 7.544, 19.245], [7.477, 6.932, 18.973], [2.047, 7.718, 12.479], [2.008, 0.171, 18.115], [7.805, 4.248, 12.977], [6.604, 8.549, 17.312], [5.066, 9.882, 16.291], [5.847, 7.383, 12.852], [5.313, 3.63, 15.948]]}, "structure_after_r2SCAN": {"cell_angstrom": [10.5, 10.5, 29.0], "elements": "O Si Si Si O O O Si O O O Si Si O Si O Si Si Si O Si O O Si O O O Si Si O O O O O Si O O Si O O Si O O O O Si O O Si O O O O Si O Si O O O Si Si O O Si O O O O O O O O Hf O O Hf O O O O Hf O O Hf Hf O Hf O O O Hf O Hf O O O O O Hf O Hf O O O Hf O O Hf O O Hf Hf O O Hf O O O O Hf Hf O O O O Hf O Hf O O Hf O O O Hf O O O Hf O Hf O O Hf Ho O O O Ho O Gd O O O O O O Gd O Ho O Ho Gd Gd", "tags": "11100011111001000110111001011001110001011000001100101011000001110010000121212211121221122211111221212111221211112122221122111122221211222222112111111111111111111111", "positions_angstrom": [[2.149, 4.009, 10.78], [6.356, 4.169, 10.03], [6.489, 7.176, 8.984], [1.159, 3.825, 5.811], [6.919, 7.622, 5.826], [6.469, 1.469, 6.048], [10.211, 4.321, 9.804], [0.74, 4.724, 11.028], [1.525, 9.602, 13.21], [7.639, 1.002, 11.056], [5.3, 0.108, 10.37], [8.874, 3.632, 6.136], [10.361, 4.846, 8.311], [6.326, 7.522, 14.754], [3.841, 4.795, 5.614], [1.033, 4.197, 7.397], [7.846, 0.888, 6.725], [8.168, 1.538, 9.636], [4.376, 9.353, 9.897], [4.77, 3.497, 5.215], [7.302, 6.77, 15.823], [9.76, 1.226, 9.628], [5.51, 8.08, 9.89], [8.081, 8.376, 6.71], [1.217, 0.791, 8.047], [7.81, 3.704, 14.665], [1.856, 8.238, 7.228], [6.379, 0.127, 11.605], [0.379, 0.084, 9.242], [8.982, 2.022, 6.429], [10.392, 9.069, 8.68], [2.149, 3.463, 13.476], [7.792, 6.049, 12.583], [6.165, 3.953, 11.63], [2.26, 1.358, 6.945], [3.602, 4.779, 7.214], [3.718, 9.927, 8.438], [1.614, 0.306, 12.15], [2.317, 4.683, 5.022], [7.553, 3.095, 9.6], [0.638, 2.905, 13.27], [7.567, 8.204, 8.27], [1.594, 2.268, 5.796], [10.159, 4.002, 5.184], [4.715, 6.122, 5.293], [6.066, 3.047, 6.098], [6.842, 5.748, 9.761], [3.36, 8.801, 10.977], [0.318, 7.854, 7.704], [0.245, 6.421, 8.477], [1.231, -0.101, 10.612], [8.157, 9.908, 6.169], [3.112, 1.007, 12.334], [4.162, 3.597, 8.156], [10.362, 3.954, 12.266], [7.17, 7.838, 18.536], [7.372, 3.883, 5.574], [3.384, 2.216, 7.757], [7.768, 0.681, 8.311], [3.17, 9.232, 7.062], [5.41, 7.195, 6.303], [5.712, 1.038, 12.796], [4.686, 3.982, 9.679], [4.253, 0.896, 13.508], [5.585, 6.609, 7.818], [2.811, 0.039, 6.168], [6.779, 9.219, 12.181], [9.612, 7.793, 6.583], [8.996, 4.578, 7.459], [4.389, 8.449, 6.371], [5.712, 3.369, 7.67], [7.903, 8.804, 19.595], [5.184, -0.529, 23.162], [6.4, 0.994, 16.305], [6.657, -0.528, 21.777], [6.565, 1.16, 18.278], [3.892, 8.228, 23.534], [9.177, 6.47, 21.583], [10.523, -0.2, 17.693], [10.607, 8.309, 19.834], [1.525, 4.66, 18.225], [9.18, 2.971, 21.584], [10.651, 4.61, 19.839], [5.184, 2.972, 23.165], [7.769, 4.724, 22.069], [3.188, 8.236, 19.917], [6.823, 4.796, 18.502], [6.652, 6.472, 21.775], [1.085, 1.221, 23.585], [1.085, 8.223, 23.588], [2.507, 3.094, 15.467], [8.228, 3.461, 17.736], [9.454, 2.989, 19.428], [8.108, 1.192, 19.597], [3.108, 6.01, 17.818], [3.931, -0.528, 21.576], [6.332, 8.22, 23.59], [2.908, 2.99, 17.755], [10.436, 2.971, 23.165], [5.184, 1.28, 19.714], [2.518, 4.726, 22.063], [2.721, 1.261, 19.838], [10.791, 3.031, 17.778], [1.903, 1.252, 15.925], [2.522, 1.223, 22.062], [1.4, 6.475, 21.772], [3.886, 8.112, 16.271], [7.772, 1.222, 22.07], [1.597, 4.79, 16.087], [10.648, 1.314, 19.745], [9.706, -0.472, 19.479], [9.913, 6.51, 19.544], [6.656, 2.972, 21.778], [8.004, 4.451, 20.052], [2.521, 8.224, 22.06], [1.406, -0.527, 21.771], [1.083, 4.723, 23.588], [6.33, 4.723, 23.591], [2.016, 7.338, 14.655], [4.114, 2.993, 19.433], [10.434, 6.472, 23.165], [9.182, -0.534, 21.584], [2.751, 4.689, 19.943], [4.096, -0.412, 14.445], [4.095, 4.546, 15.335], [3.941, -0.436, 19.371], [3.929, 2.974, 21.581], [10.439, -0.531, 23.164], [9.143, 4.724, 23.538], [9.145, 1.224, 23.54], [1.443, 1.196, 18.004], [3.889, 4.728, 23.534], [6.489, 5.533, 16.592], [8.768, 6.278, 15.528], [7.77, 8.222, 22.068], [3.925, 6.481, 21.579], [1.404, 2.974, 21.772], [3.893, 1.225, 23.533], [5.181, 6.474, 23.163], [6.333, 1.222, 23.591], [4.023, 6.431, 19.514], [4.22, 2.24, 14.446], [9.143, 8.221, 23.541], [3.169, 6.263, 15.814], [9.514, 4.334, 16.049], [0.848, 6.255, 11.403], [10.79, 6.164, 17.836], [0.556, 1.473, 12.56], [2.223, 9.446, 15.493], [5.223, 4.723, 19.706], [3.843, 4.04, 12.112], [5.69, 3.028, 17.966], [5.666, 9.796, 18.249], [4.019, 6.125, 12.61], [10.572, 2.976, 14.751], [5.773, 7.141, 18.927], [8.143, 6.494, 18.595], [2.238, 7.531, 12.43], [2.846, -0.292, 17.755], [8.133, 4.11, 12.656], [7.279, 8.119, 16.925], [5.593, 9.355, 15.971], [6.097, 7.213, 12.542], [5.996, 3.198, 15.662]]}, "notes_on_the_results": {"known_limit": "Where our DFT code holds a lanthanide's 4f shell in the core, it uses pslibrary's PAW files with an added f projector. That projector was set by agreement with VASP, so a repeat in VASP isn't wholly independent. "}, "run_times": ["melt and quench of 2 cells with the learned potential PET-MAD, 64 runs (164 atoms): 2,110 to 5,670 s each on 4 vCPUs (AMD EPYC, Intel Xeon).", "r²SCAN relaxation in VASP, 128 runs (164 atoms): 1,532 to 10,243 s each on 16 vCPUs (AMD EPYC, Intel Xeon).", "HSE06 single point in VASP, 4 runs (164 atoms): 1,679 to 2,540 s each on 16 vCPUs (AMD EPYC, Intel Xeon)."]}